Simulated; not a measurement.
{"material": "amorphous Ag₂₁Te₇₉", "nominal_atomic_percent": {"Ag": 21.0, "Te": 79.0}, "how_its_cells_were_made": "The learned potential PET-MAD-S 1.6 cooled 6 melts of about 100 atoms (starting temperature 800 to 900 K) at 6.1 to 7 K/ps, under 1 GPa and with its pressure corrected to DFT's, to 45% of their starting temperature, and then to 300 K in a few ps. VASP, in r²SCAN+rVV10 without spin, then relaxed each glass's atoms and volume at 0 K. The melts were cooled under a load, which was chosen to bring six trial glasses near their measured densities. So fast a quench leaves more disorder than a real glass has, and the composition may really crystallise or unmix.", "cell": "Number 2 of 6. One cell's values scatter about the glass's.", "atoms_in_the_cell": {"Ag": 20, "Te": 77}, "structure": {"method": "A learned potential's quench, last relaxed in r²SCAN+rVV10 by our DFT code.", "cubic_cell_side_angstrom": 14.562, "positions_angstrom": {"Ag": [[0.27, 1.83, 6.53], [7.47, 8.12, 7.83], [12.29, 6.69, 10.05], [13.41, 0.73, 4.16], [3.59, 4.91, 12.65], [9.63, 13.39, 2.85], [1.71, 6.35, 3.72], [14.43, 12.64, 3.37], [5.21, 3.31, 8.25], [6.04, 12.99, 8.9], [11.86, 13.91, 13.84], [8.8, 7.67, 12.06], [14.09, 10.86, 0.63], [0.7, 5.21, 6.11], [2.2, 8.98, 14.0], [4.84, 10.46, 7.31], [6.84, 0.22, 11.14], [9.61, 2.59, 5.21], [11.36, 14.35, 9.16], [5.18, 14.36, 13.43]], "Te": [[4.7, 7.62, 13.46], [7.11, 1.57, 6.86], [9.43, 11.83, 10.96], [12.6, 9.42, 13.09], [7.52, 5.49, 10.71], [10.61, 6.53, 13.8], [7.98, 11.47, 5.03], [3.61, 6.77, 5.74], [10.85, 0.13, 4.94], [7.48, 8.39, 5.0], [3.14, 0.73, 2.8], [4.89, 6.86, 1.65], [13.82, 7.65, 5.32], [7.64, 11.48, 1.97], [7.7, 8.67, 1.76], [13.86, 9.21, 7.73], [11.87, 4.78, 12.1], [13.57, 6.75, 2.29], [13.79, 12.98, 9.59], [14.21, 13.27, 12.31], [4.29, 2.99, 4.25], [3.71, 5.65, 9.75], [11.2, 2.96, 1.16], [14.32, 3.44, 4.07], [5.65, 7.82, 10.09], [1.06, 3.93, 10.23], [0.5, 10.08, 11.85], [9.86, 3.06, 11.36], [9.68, 4.0, 7.58], [11.71, 4.33, 3.99], [1.45, 13.04, 0.87], [11.98, 11.99, 2.18], [3.48, 9.84, 9.61], [0.59, 1.11, 9.35], [12.29, 2.3, 7.78], [10.88, 12.7, 6.96], [8.43, 0.24, 8.91], [3.03, 14.3, 9.63], [7.08, 9.21, 13.53], [0.9, 8.83, 1.97], [11.82, 1.05, 11.56], [9.02, 4.69, 0.97], [2.36, 12.25, 6.69], [9.51, 0.92, 14.26], [7.12, 5.36, 7.34], [11.45, 6.11, 6.3], [10.64, 11.38, 13.48], [1.44, 6.24, 13.71], [13.56, 11.72, 6.39], [2.91, 3.35, 6.6], [11.3, 10.42, 9.43], [4.79, 1.95, 10.72], [5.29, 11.55, 11.1], [11.38, 9.98, 4.04], [5.68, 12.92, 4.23], [1.69, 10.41, 4.51], [2.06, 7.36, 8.15], [13.58, 4.76, 8.34], [4.56, 1.89, 0.44], [10.98, 8.01, 2.22], [13.58, 0.53, 1.24], [3.61, 11.23, 0.32], [9.94, 7.97, 9.5], [7.73, 13.31, 13.27], [4.94, 14.21, 6.63], [0.09, 2.88, 0.06], [6.15, 3.89, 12.54], [6.83, 5.63, 4.55], [7.65, 0.49, 1.83], [3.14, 12.79, 12.43], [2.36, 2.21, 13.19], [4.41, 9.32, 4.82], [7.58, 10.89, 7.86], [2.71, 5.07, 1.48], [7.8, 2.96, 3.15], [0.3, 7.36, 10.91], [1.41, 14.35, 5.04]]}}, "density": {"method": "The volume that VASP's r²SCAN+rVV10 gave after the learned potential's quench.", "known_error": "It was about 4% under the measured density in 32 chalcogenide glasses and films.", "g_per_cm3": 6.44}, "thermal_conductivity": {"method": "Calculated by the harmonic theory of Allen and Feldman, in r²SCAN+rVV10 without spin, by our plane-wave PAW DFT code. That relaxed the cell's atoms again at its volume, to 0.003 eV/Å, and found its force constants by perturbation theory, at 420 eV and Γ. They were interpolated to 4×4×4 wavevectors. The long-ranged forces of the Born charges are left out in this cell, where the filled and empty levels at that k-point, which may be a defect's, lie within 0.5 eV, and the levels there are smeared by 0.05 eV. A mode's diffusivity sums its couplings to the others by the heat flux, and we gave that sum's delta function a Gaussian's standard deviation of 0.28 meV, which is four spacings of the lower half of the modes. The modes have Bose–Einstein statistics, and the structure is frozen at every temperature. Anharmonicity, the long free paths of sound waves, any electrons' heat and a film's interfaces are left out.", "known_error": "It usually reads low, and it failed its check on changes. For about 35 chalcogenide glasses and films at room temperature, it gave a median of about 0.75 of the measured value, and 0.6 to 1.15 for eight in ten. Most bulk selenides read about 0.7, as did Ge₂Sb₂Te₅, the best-measured film, while one laboratory's films and two Te-rich glasses mostly read high. It followed the changes among bulk Ge–Ga–Se glasses, but among like tellurides it did worse than assuming none. Other temperatures are unchecked, and many such glasses soften or crystallise below 600 K.", "cautions": ["Some of these results are doubtful; see the notes after them."], "at_300_k_w_per_m_k": 0.165, "along_x_y_and_z_at_300_k_w_per_m_k": [0.161, 0.168, 0.167], "by_temperature_w_per_m_k": {"100 K": 0.155, "150 K": 0.161, "200 K": 0.164, "250 K": 0.165, "300 K": 0.165, "400 K": 0.166, "500 K": 0.166, "600 K": 0.166}, "notes_on_the_results": {"cautions": ["In this cell, some interpolated modes away from Γ are imaginary, and are left out."]}}, "run_times": ["r²SCAN+rVV10 relaxation, perturbation theory and Allen–Feldman sums in our DFT code (97 atoms): 4,659 s on 16 vCPUs (AMD EPYC)."]}